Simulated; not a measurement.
{"formula": "CaIn", "space_group": "Pm-3m", "property": "relaxed structure and formation energy", "method": {"name": "r²SCAN", "program": "dft", "known_error": "On alloys and other crystals with few anions or none in our tests, it missed measured formation enthalpies by 0.05 eV per atom and volumes by 1.5% on average. Its competing phases and elements may have used any of our builds. Put on one zero, their energies agreed within 0.13 meV per atom in nine of ten, but about one magnetic run in fifty ended in another state."}, "notes": ["A learned potential took the relaxation's first steps, and DFT finished it. No distortion of lower symmetry was looked for, except any that an order of spins or orbitals brings, so the crystal may be unstable against one.", "The hull is built from a list of measured and predicted phases of these elements, in the same method. Most of those were relaxed by a learned potential and then loosely by DFT, which in a few left the potential's cell as it was.", "The states at the Fermi level are averaged over about 0.1 eV.", "The formation energy is relative to fcc Ca and tetragonal In.", "A real form can lie above another if it is made at high pressure or temperature. DFT can also misrank two forms, as r²SCAN puts rutile above anatase, and hcp Co above bcc."], "values": {"formation_energy_eV_per_atom": -0.579, "energy_above_hull_meV_per_atom": 7, "cohesive_energy_eV_per_atom": 2.82, "band_gap_eV": 0.0, "states_at_fermi_level_per_eV_per_atom": 0.43, "unenhanced_sommerfeld_coefficient_mJ_per_K2_per_mol_of_atoms": 1.0, "density_g_per_cm3": 4.55, "volume_Å3_per_atom": 28.29, "magnetic_order": "none", "dimensions_of_bonding": 3, "is_polar": false, "nearest_neighbours_Å": {"Ca–In": 3.32}, "neighbours": {"Ca": "8 In at 3.32 Å and 6 Ca at 3.84 Å", "In": "8 Ca at 3.32 Å [cube]"}, "shortest_distances_of_other_pairs_Å": {"In–In": 3.84}, "lowest_mixture_of_other_formulas": [{"formula": "Ca13In14", "space_group": "C2/m", "share_of_atoms": 0.844, "formation_energy_eV_per_atom": -0.549, "structure_is_by_analogy": true}, {"formula": "Ca3In2", "space_group": "P4_2/mnm", "share_of_atoms": 0.156, "formation_energy_eV_per_atom": -0.499, "structure_is_from": "Alexandria"}], "energy_above_that_mixture_meV_per_atom": -38}, "structure": {"cell": {"a": 3.839}, "sites": [["Ca", "1a", 0, 0, 0], ["In", "1b", 0.5, 0.5, 0.5]], "relaxed_in": "r²SCAN", "before_relaxation": {"source": "a guess, made by putting other elements into another crystal's structure, and relaxing or resizing it with learned potentials", "space_group": "Pmma", "cell": {"a": 5.36, "b": 3.761, "c": 5.511}, "sites": [["Ca", "2e", 0.25, 0, 0.2173], ["In", "2f", 0.25, 0.5, 0.7017]]}}, "measured": ["The measured melting point is 1168 K, perhaps about 10 K too high, by thermal analysis (assessed by the Alloy Phase Diagram Program)."], "notes_on_the_results": {"notes": ["The crystal's relaxation began in space group Pmma with 4 atoms in the primitive cell, and ended within 0.03 Å of the higher symmetry of space group Pm-3m.", "The crystal lies 7 meV per atom above another structure of this formula, one from the Materials Project in space group I4/mmm. That structure has a formation energy of −0.586 eV per atom and 28.3 Å³ per atom, and is listed with 8 atoms in its primitive cell. On its own mesh of k-points, that structure's gap is zero in r²SCAN. The Materials Project or the COD lists a sample in that space group.", "The relaxed crystal is itself among the listed phases, one from the Materials Project, and the Materials Project or the COD lists a sample in that entry's space group, which needn't be the relaxed crystal's.", "No moments survive from a start with parallel spins."]}, "run_times": {"relaxation_and_ground_state": ["The learned potential PET-MAD, first guess at the structure, which DFT may not use (4 atoms): 10 s on 4 vCPUs (AMD EPYC).", "r²SCAN single point, 6 runs: from 4 s (4 atoms, 280 k-points, light settings) to 11 s (4 atoms, 72 k-points, spin-polarised) on 4 vCPUs, summing to 40 s.", "r²SCAN relaxation, 4 runs: from 5 s (2 atoms, 1,458 k-points, 2 steps) to 20 s (4 atoms, 350 k-points, 6 steps) on 4 vCPUs, summing to 49 s.", "r²SCAN relaxation (4 atoms, 1,872 k-points, 4 steps): 8 s on 16 vCPUs (AMD EPYC).", "r²SCAN single point with band energies (2 atoms, 686 k-points, bands at 140 k-points): 4 s on 4 vCPUs (AMD EPYC).", "Together these used 9.0 vCPU-minutes."]}}